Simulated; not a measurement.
{"formula": "V2MoAu", "space_group": "P4/nmm", "property": "Bader charges", "method": {"name": "r²SCAN, with Bader's analysis of the density", "program": "our DFT code", "known_error": "In our tests on over 100 crystals, our DFT code's and VASP's mean charges of an element differed by 0.01 e in the median, and by about 0.3 e at most, in perchlorates, where our DFT code's match a calculation with all the electrons."}, "notes": ["Sites are numbered by element in the order of the structure's list, and are given only where an element's atoms differ by 0.05 e or more.", "A Bader charge is not an oxidation state: in a salt it's usually smaller, and in an alloy it also counts how the atoms share the space.", "Our own script averages the atoms' charges, and gives any maximum of the density on a bond between two like atoms of a non-metal or metalloid to those atoms.", "Electrons between the atoms, as in an electride, count as an atom's unless the density has a maximum there.", "The values leave out spin–orbit coupling.", "The remaining notes are on the crystal's structure and ground state.", "r²SCAN can give a metal moments that are too large, or that the real one lacks, and can choose the wrong order."], "structure": {"origin_choice": 2, "cell": {"a": 3.096, "c": 12.459}, "sites": [["V", "2c", 0.25, 0.25, 0.0625], ["V", "2c", 0.25, 0.25, 0.2954], ["Mo", "2c", 0.25, 0.25, 0.8191], ["Au", "2c", 0.25, 0.25, 0.5765]], "relaxed_in": "r²SCAN", "starting_structure": "a calculated one from the Alexandria database"}, "values": {"mean_charges_e": {"V": 0.68, "Mo": -0.67, "Au": -0.68}, "charges_of_unlike_sites_e": {"V1": 0.47, "V2": 0.89}, "mean_basin_volumes_Å3": {"V": 11.2, "Mo": 17.9, "Au": 19.3}}, "ground_state": {"method": "r²SCAN", "program": "our DFT code", "energy_above_hull_meV_per_atom": 44, "magnetic_order": "antiferromagnetic"}, "run_times": {"this_property": ["Our DFT code, r²SCAN single point with Bader charges (8 atoms, 726 k-points, spin-polarised): 3.3 min on 4 vCPUs (AMD EPYC)."]}}